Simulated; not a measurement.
{"formula": "ZrMn4As2", "space_group": "P4_2/mnm", "property": "relaxed structure and formation energy", "method": {"name": "r²SCAN", "program": "dft", "known_error": "On magnetic metals in our tests, it missed measured formation enthalpies by 0.08 eV per atom and volumes by 2% on average. Its competing phases and elements may have used any of our builds. Put on one zero, their energies agreed within 0.13 meV per atom in nine of ten, but about one magnetic run in fifty ended in another state."}, "notes": ["A learned potential took the relaxation's first steps, and DFT finished it. No distortion of lower symmetry was looked for, except any that an order of spins or orbitals brings, so the crystal may be unstable against one.", "The hull is built from a list of measured and predicted phases of these elements, in the same method. Most of those were relaxed by a learned potential and then loosely by DFT, which in a few left the potential's cell as it was.", "In our tests the cohesive energies of 22 transition metals missed by 0.4 eV per atom on average, and a compound carries its elements' errors in proportion.", "The states at the Fermi level are averaged over about 0.1 eV.", "Our list of phases has no other structure of this formula, so none was compared.", "r²SCAN can give a metal moments that are too large, or that the real one lacks, and can choose the wrong order.", "r²SCAN's large moments on Mn made several metals' volumes over 5% too large in our tests."], "structure": {"cell": {"a": 7.303, "c": 3.941}, "sites": [["Zr", "2a", 0, 0, 0], ["Mn", "8i", 0.1499, 0.5953, 0], ["As", "4f", 0.2955, 0.2955, 0]], "relaxed_in": "r²SCAN", "before_relaxation": {"source": "a guess, made by putting other elements into another crystal's structure, and relaxing or resizing it with learned potentials", "space_group": "P4_2/mnm", "cell": {"a": 7.532, "c": 3.812}, "sites": [["Zr", "2a", 0, 0, 0], ["Mn", "8i", 0.1562, 0.5855, 0], ["As", "4f", 0.2923, 0.2923, 0]]}}, "values": {"formation_energy_eV_per_atom": -0.449, "energy_above_hull_meV_per_atom": 88, "cohesive_energy_eV_per_atom": 3.93, "band_gap_eV": 0.0, "states_at_fermi_level_per_eV_per_atom": 0.72, "unenhanced_sommerfeld_coefficient_mJ_per_K2_per_mol_of_atoms": 1.69, "density_g_per_cm3": 7.28, "volume_Å3_per_atom": 15.01, "magnetic_order": "antiferromagnetic", "kind_of_order_is_decided_in_this_method": true, "net_moment_μB_per_formula_unit": 0.0, "dimensions_of_bonding": 3, "is_polar": false, "nearest_neighbours_Å": {"Mn–As": 2.43, "Zr–As": 2.89}, "neighbours": {"Zr": "6 As (4 at 2.89 and 2 at 3.05 Å) and 12 Mn (4 at 3.15 and 8 at 3.30 Å) [ZrAs₆ octahedron, angles 86 to 94°]", "Mn": "3 As (1 at 2.43 and 2 at 2.49 Å), 6 Mn (1 at 2.59, 1 at 2.63 and 4 at 2.69 Å) and 3 Zr (1 at 3.15 and 2 at 3.30 Å) [1 more As at 3.35 Å]", "As": "6 Mn (2 at 2.43 and 4 at 2.49 Å) and 3 Zr (2 at 2.89 and 1 at 3.05 Å)"}, "shortest_distances_of_other_pairs_Å": {"Zr–Zr": 3.94}, "lowest_mixture_of_other_formulas": [{"formula": "Mn3As", "space_group": "Cmcm", "share_of_atoms": 0.571, "formation_energy_eV_per_atom": -0.275, "structure_is_from": "the Materials Project"}, {"formula": "ZrAs", "space_group": "P6_3/mmc", "share_of_atoms": 0.286, "formation_energy_eV_per_atom": -1.332, "structure_is_from": "the Materials Project"}, {"formula": "Mn", "share_of_atoms": 0.143}], "energy_above_that_mixture_meV_per_atom": 88}, "notes_on_the_results": {"notes": ["Through its 6 As, Zr shares edges with 2 Zr and 12 Mn, and corners with 8 Zr (Zr–As–Zr 137°) and 12 Mn. Through its 3 As, Mn shares edges with 3 Zr and 1 Mn, and corners with 3 Zr and 13 Mn (Mn–As–Mn 66 to 145°).", "The formation energy is relative to ω-Zr (lower in r²SCAN than its usual form), antiferromagnetic δ-Mn (lower in r²SCAN than its usual form) and black As (not its usual form)."]}, "run_times": {"relaxation_and_ground_state": ["The learned potential PET-OMat, first guess at the structure, which DFT may not use (14 atoms): 14 s on 4 vCPUs (Intel Xeon).", "r²SCAN single point, 3 runs (14 atoms, spin-polarised): from 21 s (48 k-points) to 40 s (216 k-points, light settings) on 4 vCPUs (Intel Xeon), summing to 91 s.", "r²SCAN single point, 46 runs (spin-polarised): from 8 s (14 atoms, 275 k-points, light settings) to 52 s (28 atoms, 108 k-points, light settings) on 16 vCPUs, summing to 15 min.", "r²SCAN relaxation, 9 runs (spin-polarised): from 11 s (14 atoms, 180 k-points, 4 steps) to 65 s (14 atoms, 160 k-points, 7 steps) on 16 vCPUs, summing to 4.1 min.", "r²SCAN single point (14 atoms, 275 k-points, spin-polarised, light settings): 20 s on 16 vCPUs (Intel Xeon).", "r²SCAN single point (14 atoms, 216 k-points, spin-polarised, light settings): 2.0 min on 4 vCPUs (Intel Xeon).", "r²SCAN single point with band energies (14 atoms, 400 k-points, bands at 198 k-points, spin-polarised): 47 s on 16 vCPUs (Intel Xeon).", "Together these used 5.7 vCPU-hours."]}}